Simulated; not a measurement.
{"formula": "VP2", "space_group": "C2/m", "property": "Seebeck coefficient against doping and temperature", "of": {"carriers": "holes"}, "method": {"name": "Boltzmann equation at a constant relaxation time, on r²SCAN's bands with spin–orbit coupling", "program": "The DFT code and BoltzTraP2 26.3.1", "known_error": "In our tests on six undoped semimetals at 300 K, it had the wrong sign in four, and missed the measured coefficients by 9 to 177 μV/K. In later tests with the DFT code on ScAs and WSi₂, whose bands overlap by over 1 eV, it had the right signs, and missed their small coefficients by up to 7 μV/K. Our only test on a doped crystal whose bands overlap by over 0.1 eV in r²SCAN was Cu₃SbSe₄, which is really a semiconductor, and there it missed measured coefficients by up to 340 μV/K."}, "notes": ["BoltzTraP2 interpolated the bands from 662 k-points that symmetry leaves distinct, and misses further points near the edges by about 3 meV.", "Each mass is that of one parabolic band with as many holes and the same conductivity or Seebeck coefficient. Those are of the holes alone, and count the undoped crystal's own among them.", "The values without an axis are for grains of all orientations side by side. In so low a symmetry the axes are the conductivity's principal ones, which are found anew at each doping and temperature.", "While one sign of carrier conducts, the coefficient depends on how the relaxation time changes with energy, and not on its length. The second set of values has scattering in proportion to the density of states, which in doped crystals missed measurements by more, nearly always falling short, and sometimes had the wrong sign. Among undoped semimetals it had the measured sign in CoSi, NbP, NbAs, TaAs and ScAs, but on r²SCAN's bands not in Fe₂VAl.", "Doping only moves the Fermi level in the static crystal's bands, which is crude at 10²¹ per cm³. Phonon drag and polarons are left out, and whether the crystal can be so doped or so heated isn't calculated."], "caution": "Some of these results are doubtful; see the notes after them.", "structure": {"cell": {"a": 8.41, "b": 3.111, "c": 7.157, "beta": 119.19}, "sites": [["V", "4i", 0.1564, 0, 0.1983], ["P", "4i", 0.1428, 0, 0.5302], ["P", "4i", 0.3992, 0, 0.0968]], "relaxed_in": "r²SCAN", "starting_structure": "a calculated one from the Materials Project"}, "values": {"net_doping_per_cm3": [1e+18, 1e+19, 1e+20, 1e+21], "seebeck_coefficient_microvolt_per_K": {"300 K": [0, 1, 9, 31], "600 K": [-10, -9, -1, 50], "900 K": [-7, -6, 0, 50]}, "seebeck_coefficient_with_scattering_by_density_of_states_microvolt_per_K": {"300 K": [-15, -14, -8, 17], "600 K": [-9, -9, -6, 21], "900 K": [2, 2, 4, 20]}, "seebeck_coefficient_by_axis_microvolt_per_K": {"best conducting": {"300 K": [-31, -31, -27, 34], "600 K": [-57, -57, -53, 41], "900 K": [-62, -61, -58, 1]}, "second": {"300 K": [22, 23, 76, 11], "600 K": [26, 27, 81, 38], "900 K": [34, 71, 76, 83]}, "third": {"300 K": [76, 76, 34, 49], "600 K": [75, 75, 37, 74], "900 K": [70, 35, 41, 79]}}, "conductivity_over_relaxation_time_1e18_per_ohm_m_s": {"300 K": [30, 30, 30, 44], "600 K": [37, 37, 37, 46], "900 K": [46, 46, 46, 52]}, "conductivity_over_relaxation_time_by_axis_1e18_per_ohm_m_s": {"best conducting": {"300 K": [54, 53, 51, 52], "600 K": [63, 62, 60, 53], "900 K": [72, 72, 70, 61]}, "second": {"300 K": [18, 18, 20, 40], "600 K": [25, 25, 26, 45], "900 K": [33, 33, 34, 51]}, "third": {"300 K": [17, 18, 19, 40], "600 K": [24, 24, 26, 41], "900 K": [33, 33, 34, 45]}}, "undoped_seebeck_coefficient_microvolt_per_K": {"300 K": 0, "600 K": -10, "900 K": -7}, "undoped_seebeck_coefficient_with_scattering_by_density_of_states_microvolt_per_K": {"300 K": -15, "600 K": -9, "900 K": 2}, "undoped_seebeck_coefficient_by_axis_microvolt_per_K": {"best conducting": {"300 K": -31, "600 K": -58, "900 K": -62}, "second": {"300 K": 22, "600 K": 26, "900 K": 34}, "third": {"300 K": 76, "600 K": 75, "900 K": 70}}, "undoped_conductivity_over_relaxation_time_1e18_per_ohm_m_s": {"300 K": 30, "600 K": 37, "900 K": 46}, "undoped_conductivity_over_relaxation_time_by_axis_1e18_per_ohm_m_s": {"best conducting": {"300 K": 54, "600 K": 63, "900 K": 72}, "second": {"300 K": 18, "600 K": 25, "900 K": 33}, "third": {"300 K": 17, "600 K": 24, "900 K": 33}}, "undoped_carriers_of_each_sign_per_cm3": {"300 K": 2.4e+20, "600 K": 3.6e+20, "900 K": 5.5e+20}, "fermi_level_below_the_valence_band_top_eV": {"300 K": [0.09, 0.09, 0.1, 0.2], "600 K": [0.08, 0.09, 0.1, 0.2], "900 K": [0.09, 0.09, 0.1, 0.19]}, "conductivity_mass_in_electron_masses": {"300 K": [0.72, 0.72, 0.73, 0.8], "600 K": [0.77, 0.77, 0.78, 0.83], "900 K": [0.83, 0.83, 0.83, 0.87]}, "seebeck_mass_in_electron_masses": {"300 K": [2.0, 2.0, 2.0, 1.9], "600 K": [1.9, 1.9, 1.9, 1.9], "900 K": [1.9, 1.9, 1.9, 1.9]}, "highest_power_factor_over_relaxation_time_1e10_W_per_m_K2_s": {"300 K": 4.3, "600 K": 12, "900 K": 13}, "doping_at_that_power_factor_per_cm3": {"300 K": 1e+21, "600 K": 1e+21, "900 K": 1e+21}, "seebeck_coefficient_at_that_power_factor_microvolt_per_K": {"300 K": 31, "600 K": 50, "900 K": 50}, "overlap_of_these_bands_eV": 0.3}, "ground_state": {"method": "r²SCAN", "program": "dft", "energy_above_hull_meV_per_atom": 0, "magnetic_order": "none"}, "notes_on_the_results": {"notes": ["The undoped crystal's own electrons and holes change the coefficient by 10 μV/K or more up to 10²¹ per cm³ at 300 K, up to 10²¹ at 600 K and up to 10²¹ at 900 K, and the second set's often at heavier doping and lower temperature too. Those values, of which some even have their sign reversed, hang on the overlap, and on giving electrons and holes the same relaxation time. r²SCAN can close a real gap. HSE06 gives these bands no gap.", "The bands have an overlap of 0.30 eV, against an overlap of 0.32 eV without spin–orbit coupling. A narrow gap or an overlap can change much with the method, and these results with it.", "Within 0.3 eV of their top, the valence bands have maxima at the zone-boundary point k = (1, 0, 0) (one valley), at the zone-boundary point k = (1, 0, −0.5) (one valley, 0.03 eV lower), at a point near k = (1.03, 0, −0.2) (2 valleys, 0.14 eV lower), at a point near k = (1, 0.12, 0) (2 valleys, 0.15 eV lower) and further off at other points. Here k is in the reciprocal axes of the conventional cell. Valleys with a barrier of under 15 meV between them count as one.", "If the real crystal has a gap, even HSE06 may leave it too narrow or closed, since the structure was relaxed without one, which can move the bonds that set it.", "The undoped values hang on the overlap, and the coefficient above all on the assumption that electrons and holes have the same relaxation time. At 900 K the two sets disagree even in its sign, so the bands alone don't settle it.", "The highest power factor is sought among the dopings of 10¹⁷ to 10²¹ per cm³ that give the coefficient the carriers' own sign, and leave the Fermi level within 0.5 eV of the overlap. At 300, 600 and 900 K it is still rising at one of those limits. At 300, 600 and 900 K its coefficient is under 100 μV/K in size, so the carriers' own conduction of heat would leave a poor thermoelectric."]}, "run_times": {"this_property": ["r²SCAN+SOC single point with band energies, 3 runs (6 atoms, 756 k-points): from 15 s (bands at 134 k-points) to 19 s (bands at 303 k-points) on 16 vCPUs (AMD EPYC), summing to 51 s.", "BoltzTraP2, band interpolation and Boltzmann transport (6 atoms, 6 bands, 662 irreducible k-points): 11 s on 4 vCPUs (AMD EPYC).", "BoltzTraP2, band interpolation and search for valleys (6 atoms, 6 bands, 662 irreducible k-points): 9 s on 4 vCPUs (AMD EPYC).", "Together these used 15 vCPU-minutes."]}}